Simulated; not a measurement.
{"formula": "CaAlSiN3", "space_group": "Cc", "property": "the band gap in LAK, TASK, mTASK or HLE17, semilocal stand-ins for a hybrid", "method": {"name": "a meta-GGA made for gaps, starting from the crystal as relaxed in r²SCAN", "program": "VASP 6.6.1", "settings": {"functional": "TASK"}, "run_in": "TASK", "in_general": "Each meta-GGA is self-consistent on the ground state's structure and magnetic order, without spin–orbit coupling. Against measured gaps, our mean signed errors for s–p semiconductors and for insulators over 4.5 eV were: TASK +0.1 and −0.5 eV, mTASK +0.4 and +0.5, LAK −0.2 and −2.4, HLE17 −0.3 and −1.7, and r²SCAN −0.6 and −2.5. All were low for oxides with empty d shells, and TASK averaged −0.7 in oxides and fluorides. VASP gives the levels, and our own scripts find the band edges. Any check in GPAW calls Libxc through a wrapper of our own for LAK and HLE17, and makes some of its PAW files afresh.", "caveats": ["Al and Si are usually mixed on one site. Here they are ordered, in Cc."]}, "structure": {"cell": {"a": 9.85, "b": 5.648, "c": 5.041, "beta": 90.12}, "sites": [["Ca", "4a", 0, 0.1874, 0], ["Al", "4a", 0.1765, 0.3407, 0.4675], ["Si", "4a", 0.3278, 0.1569, 0.9725], ["N", "4a", -0.0051, 0.2535, 0.5072], ["N", "4a", 0.2164, 0.3604, 0.1046], ["N", "4a", 0.2921, 0.1157, 0.6307]], "relaxed_in": "r²SCAN", "starting_structure": "a guess, made by putting its elements into the structure of NaSi2N3 from the Materials Project"}, "values": {"band_gap_in_TASK_in_eV": 4.73, "excess_of_the_least_direct_gap_over_the_band_gap_in_TASK_in_eV": 0.02}, "notes_on_the_results": {"notes": ["Band gap in TASK, by VASP, on the structure that r²SCAN gave: 4.73 eV, indirect, from a point near k = (0, 0, 0.17) to Γ. At their nearest, the two edges' k-points lie 0.21 Å⁻¹ apart. The least direct gap is 4.74 eV, at Γ. Here k is in the reciprocal axes of the conventional cell.", "Band gap in r²SCAN itself, by our DFT code in the ground state: 3.82 eV, indirect, from a point near k = (0, 0, 0.17) to Γ."]}, "run_times": {"this_calculation": ["VASP, TASK ground state and band-edge search (12 atoms, 72 k-points): 2.2 min on 16 vCPUs (AMD EPYC)."]}}